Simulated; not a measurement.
{"material": "K(110) on LaScO₃(010) (orthorhombic perovskite structure)", "family": "metal films on oxides and halides", "design": {"metal": "K(110)", "substrate": "LaScO3(010)"}, "interface": "K(110) on LaScO₃(010) (orthorhombic perovskite structure)", "metal_structure": "bcc", "model": "A clean film on a clean face, at 0 K. It is strained to a common cell with at least six of its atoms to a layer, and never to a smaller one or a multiple of that, even where the two lattices match, so it usually meets the face at many different sites. The work of adhesion is the work to part them, or twice the metal's surface energy if that is less. The contact angle follows from it by the Young–Dupré equation.", "method": "r²SCAN+rVV10 with PAW at 450 eV, in the DFT code. The learned potential PET-MAD searched for the face's reconstruction and the film's placing, and DFT relaxed the lowest that it found, with the ceramic's lower half held and the film's outer layers rigid. There is no dipole correction. The ceramic's surface energy is that of the lowest reconstruction that PET-MAD found in short searches of the face's smallest cell and of larger ones, by r²SCAN+rVV10, with its own PAW datasets and a smooth cutoff centred on 540 eV. It was relaxed on the slab's top, and the underside's share was taken off, so that the value is for a slab with it on both faces. A longer search might lower it. The metal's surface energy is for the film's own strain, by r²SCAN+rVV10, with its own PAW datasets and a smooth cutoff centred on 300 eV. The crystal was strained in the plane as the film is, and its planes' spacing was relaxed. A slab of eight such planes, with one cell in the plane and so no room to reconstruct, was relaxed, and counted from that crystal. With no strain that method gives 0.14 J/m², against 0.13 at 450 eV in the DFT code. Each material's crystal, the ceramic's surface energy and an insulator's band edges were calculated once beforehand, and aren't among this design's timed runs. The crystals and edges are from the DFT code.", "check_against_measurements": {"summary": "The work of adhesion was compared with published wetting, mostly read at second hand (Harding 1970, Ogino 1973, Li 1992, Gladkikh 2015, and others). Nearly all is of liquid drops, whose works were divided by 0.78, the median ratio of the liquids' measured tensions to the calculated surface energies. On 46 pairs, changes were 0.73 J/m² off, against 0.84 for predicting none, but changes of substrate alone were no better than predicting none, and Fe, Co and Ni on silica came out about 1 J/m² too low. So the least change is supported only for a change of metal. A single contact angle, fitted to all pairs, does better, at 0.60. Pairs that reacted in the laboratory were left out, though some are allowed here, such as Ti on MgO. The angle was not scored, and the height and the barrier are unchecked. Three pairs that were found later, on Y₂O₃ and BaTiO₃, were missed by 0.4 to 0.6 J/m², and leave those figures nearly as they are. Only 16 of the listed crystals were compared, so the rest are unchecked, as are films of Sb, Bi and compounds.", "properties": {"work of adhesion": {"bar": "missed, with an error in a change of 0.73 J/m² where at most 0.45 was allowed, and 73% of signs right where 80% were needed", "least_change_taken_as_resolved": "0.8 J/m²"}}, "failed": {"a work of adhesion's change between two substrates": "an error in a change of 0.68 J/m², against a bar of 0.45 and 0.60 for predicting no change"}}, "warnings": ["This face is polar, so half of its outermost plane was moved to the slab's other side. A real one may be compensated otherwise."], "caution": "Some of these results are doubtful; see the notes after them.", "work_of_adhesion_J_per_m2": null, "work_to_part_J_per_m2": null, "work_to_part_before_sides_relax_J_per_m2": null, "work_to_part_by_PET_MAD_J_per_m2": null, "given_back_as_sides_relax_J_per_m2": null, "contact_angle_degrees": null, "metal_surface_energy_J_per_m2": 0.13, "ceramic_surface_energy_mean_of_both_faces_J_per_m2": 1.75, "first_layer_above_highest_ceramic_atom_angstrom": null, "first_layer_to_nearest_ceramic_atom": null, "in_the_top_angstrom_of_a_cell_of_the_bare_face": "1 Sc and 2 O, for the reconstruction under the film", "area_angstrom2": 130.9, "film_principal_strains": [0.0685, 0.0271], "angle_as_laid_between_film_shortest_in_plane_bond_and_face_shortest_repeat_degrees": 53.7, "k_mesh": [5, 1, 1], "electron_barrier_with_HSE06_edges_eV": null, "ceramic_HSE06_gap_on_its_mesh_eV": 5.86, "barrier_range_over_the_middle_atoms_eV": null, "barrier_definition": "The bulk's HSE06 conduction edge, lined up on the electrostatic potential at the slab's middle atoms, less the slab's r²SCAN+rVV10 Fermi level. The range is the span of those atoms' line-ups. That span is between single sites of a thin, relaxed slab, and isn't the mean's error. In 173 test designs the innermost atoms alone moved the mean by at most about 0.25 eV.", "bulk_HSE06_and_r2SCAN_edges_seconds_on_16_CPUs": 309, "crystals": ["LaScO₃ is indexed in Pnma, with a = 5.776 Å, b = 8.071 Å, c = 5.665 Å, as DFT relaxed it. It started from the Crystallography Open Database's entry 1532823, which PET-MAD relaxed first."], "structure_relaxed_by_PET_MAD": {"cell_angstrom": [[5.665, 0.0, 0.0], [0.0, 23.103, 0.0], [0.0, 0.0, 40.015]], "elements": ["Sc", "Sc", "Sc", "Sc", "O", "O", "O", "O", "O", "O", "O", "O", "La", "La", "La", "La", "La", "La", "La", "La", "O", "O", "O", "O", "O", "O", "O", "O", "O", "O", "O", "O", "O", "O", "O", "O", "Sc", "Sc", "Sc", "Sc", "Sc", "Sc", "Sc", "Sc", "O", "O", "O", "O", "O", "O", "O", "O", "La", "La", "La", "La", "La", "La", "La", "La", "O", "O", "O", "O", "O", "O", "O", "O", "O", "O", "O", "O", "O", "O", "O", "O", "Sc", "Sc", "Sc", "Sc", "Sc", "Sc", "Sc", "Sc", "O", "O", "O", "O", "O", "O", "O", "O", "La", "La", "La", "La", "La", "La", "La", "La", "O", "O", "O", "O", "O", "O", "O", "O", "O", "O", "O", "O", "O", "O", "O", "O", "Sc", "Sc", "Sc", "Sc", "Sc", "Sc", "Sc", "Sc", "O", "O", "O", "O", "O", "O", "O", "O", "La", "La", "La", "La", "La", "La", "La", "La", "O", "O", "O", "O", "O", "O", "O", "O", "O", "O", "O", "O", "O", "O", "O", "O", "Sc", "Sc", "Sc", "Sc", "K", "K", "K", "K", "K", "K", "K", "K", "K", "K", "K", "K", "K", "K", "K", "K", "K", "K", "K", "K", "K", "K", "K", "K"], "positions_angstrom": [[2.74, 2.979, 5.5], [2.74, 8.755, 5.5], [2.74, 14.53, 5.5], [2.74, 20.306, 5.5], [1.393, 1.767, 5.837], [1.393, 7.543, 5.837], [1.393, 13.319, 5.837], [1.393, 19.094, 5.837], [1.782, 4.508, 5.894], [1.782, 10.283, 5.894], [1.782, 16.059, 5.894], [1.782, 21.835, 5.894], [2.696, 0.258, 7.429], [2.696, 6.034, 7.429], [2.696, 11.81, 7.429], [2.696, 17.586, 7.429], [0.179, 3.242, 7.424], [0.179, 9.017, 7.424], [0.179, 14.793, 7.424], [0.179, 20.569, 7.424], [3.546, 2.675, 7.278], [3.546, 8.45, 7.278], [3.546, 14.226, 7.278], [3.546, 20.002, 7.278], [4.959, 5.476, 7.501], [4.959, 11.252, 7.501], [4.959, 17.028, 7.501], [4.959, 22.804, 7.501], [1.659, 4.567, 9.017], [1.659, 10.343, 9.017], [1.659, 16.119, 9.017], [1.659, 21.894, 9.017], [1.191, 1.709, 8.992], [1.191, 7.485, 8.992], [1.191, 13.261, 8.992], [1.191, 19.037, 8.992], [2.867, 2.889, 9.463], [2.867, 8.665, 9.463], [2.867, 14.441, 9.463], [2.867, 20.216, 9.463], [5.61, 0.015, 9.402], [5.61, 5.791, 9.402], [5.61, 11.566, 9.402], [5.61, 17.342, 9.402], [3.99, 1.208, 9.883], [3.99, 6.984, 9.883], [3.99, 12.759, 9.883], [3.99, 18.535, 9.883], [4.49, 4.072, 9.923], [4.49, 9.847, 9.923], [4.49, 15.623, 9.923], [4.49, 21.399, 9.923], [2.88, 5.53, 11.47], [2.88, 11.305, 11.47], [2.88, 17.081, 11.47], [2.88, 22.857, 11.47], [5.61, 2.636, 11.471], [5.61, 8.411, 11.471], [5.61, 14.187, 11.471], [5.61, 19.963, 11.471], [2.289, 3.058, 11.447], [2.289, 8.834, 11.447], [2.289, 14.61, 11.447], [2.289, 20.385, 11.447], [0.55, 0.185, 11.461], [0.55, 5.961, 11.461], [0.55, 11.737, 11.461], [0.55, 17.512, 11.461], [4.507, 4.068, 13.063], [4.507, 9.844, 13.063], [4.507, 15.619, 13.063], [4.507, 21.395, 13.063], [3.99, 1.18, 13.063], [3.99, 6.956, 13.063], [3.99, 12.732, 13.063], [3.99, 18.507, 13.063], [0.0, 0.0, 13.481], [0.0, 5.776, 13.481], [0.0, 11.552, 13.481], [0.0, 17.327, 13.481], [2.832, 2.888, 13.481], [2.832, 8.664, 13.481], [2.832, 14.439, 13.481], [2.832, 20.215, 13.481], [1.17, 1.686, 13.935], [1.172, 7.461, 13.934], [1.171, 13.237, 13.93], [1.171, 19.014, 13.933], [1.664, 4.576, 13.921], [1.662, 10.349, 13.914], [1.664, 16.127, 13.922], [1.66, 21.902, 13.919], [2.767, 0.241, 15.485], [2.773, 6.026, 15.484], [2.772, 11.793, 15.473], [2.774, 17.58, 15.483], [0.052, 3.123, 15.489], [0.058, 8.9, 15.482], [0.055, 14.681, 15.483], [0.054, 20.452, 15.485], [3.386, 2.675, 15.526], [3.388, 8.462, 15.522], [3.392, 14.227, 15.52], [3.385, 20.018, 15.522], [5.121, 5.583, 15.529], [5.111, 11.353, 15.524], [5.121, 17.138, 15.527], [5.11, 22.91, 15.531], [1.676, 4.598, 17.09], [1.656, 10.357, 17.051], [1.679, 16.148, 17.088], [1.652, 21.914, 17.073], [1.147, 1.689, 17.111], [1.162, 7.461, 17.113], [1.158, 13.241, 17.089], [1.162, 19.011, 17.104], [2.79, 2.869, 17.566], [2.792, 8.667, 17.562], [2.798, 14.42, 17.556], [2.786, 20.215, 17.566], [0.018, 23.098, 17.512], [0.03, 5.772, 17.502], [0.035, 11.55, 17.498], [0.032, 17.326, 17.501], [4.024, 1.197, 18.015], [4.04, 6.982, 17.98], [4.039, 12.751, 18.015], [4.038, 18.532, 17.979], [4.496, 4.102, 17.968], [4.481, 9.897, 17.992], [4.5, 15.653, 17.955], [4.475, 21.443, 17.99], [2.986, 5.452, 19.5], [3.027, 11.23, 19.565], [2.986, 17.004, 19.494], [2.985, 22.778, 19.563], [5.544, 2.624, 19.519], [5.55, 8.398, 19.507], [5.559, 14.186, 19.502], [5.535, 19.955, 19.517], [2.159, 3.15, 19.535], [2.167, 8.96, 19.53], [2.17, 14.69, 19.525], [2.154, 20.485, 19.534], [0.684, 0.196, 19.682], [0.714, 5.999, 19.707], [0.716, 11.758, 19.625], [0.709, 17.529, 19.697], [4.596, 4.146, 21.052], [4.619, 9.907, 21.112], [4.573, 15.698, 21.02], [4.567, 21.452, 21.109], [4.226, 1.134, 21.184], [4.206, 6.908, 21.05], [4.307, 12.687, 21.224], [4.224, 18.459, 21.058], [5.588, 22.978, 21.508], [5.546, 5.69, 21.512], [5.684, 11.422, 21.452], [5.548, 17.211, 21.503], [2.757, 25.997, 22.224], [8.685, 23.072, 24.381], [3.616, 34.678, 24.162], [8.422, 31.589, 22.229], [2.749, 43.119, 22.236], [8.429, 37.544, 22.213], [8.347, 26.953, 27.046], [5.624, 22.998, 27.544], [7.687, 34.477, 27.646], [5.684, 30.566, 25.911], [8.357, 42.192, 27.056], [5.717, 38.624, 25.963], [5.361, 26.499, 30.766], [8.194, 22.648, 30.766], [5.361, 34.2, 30.766], [8.194, 30.349, 30.766], [5.361, 41.901, 30.766], [8.194, 38.05, 30.766], [8.194, 26.499, 34.515], [5.361, 22.648, 34.515], [8.194, 34.2, 34.515], [5.361, 30.349, 34.515], [8.194, 41.901, 34.515], [5.361, 38.05, 34.515]]}, "structure_relaxed_by_DFT": {"cell_angstrom": [[5.665, 0.0, 0.0], [0.0, 23.103, 0.0], [0.0, 0.0, 40.015]], "elements": ["Sc", "Sc", "Sc", "Sc", "O", "O", "O", "O", "O", "O", "O", "O", "La", "La", "La", "La", "La", "La", "La", "La", "O", "O", "O", "O", "O", "O", "O", "O", "O", "O", "O", "O", "O", "O", "O", "O", "Sc", "Sc", "Sc", "Sc", "Sc", "Sc", "Sc", "Sc", "O", "O", "O", "O", "O", "O", "O", "O", "La", "La", "La", "La", "La", "La", "La", "La", "O", "O", "O", "O", "O", "O", "O", "O", "O", "O", "O", "O", "O", "O", "O", "O", "Sc", "Sc", "Sc", "Sc", "Sc", "Sc", "Sc", "Sc", "O", "O", "O", "O", "O", "O", "O", "O", "La", "La", "La", "La", "La", "La", "La", "La", "O", "O", "O", "O", "O", "O", "O", "O", "O", "O", "O", "O", "O", "O", "O", "O", "Sc", "Sc", "Sc", "Sc", "Sc", "Sc", "Sc", "Sc", "O", "O", "O", "O", "O", "O", "O", "O", "La", "La", "La", "La", "La", "La", "La", "La", "O", "O", "O", "O", "O", "O", "O", "O", "O", "O", "O", "O", "O", "O", "O", "O", "Sc", "Sc", "Sc", "Sc", "K", "K", "K", "K", "K", "K", "K", "K", "K", "K", "K", "K", "K", "K", "K", "K", "K", "K", "K", "K", "K", "K", "K", "K"], "positions_angstrom": [[2.74, 2.979, 5.5], [2.74, 8.755, 5.5], [2.74, 14.53, 5.5], [2.74, 20.306, 5.5], [1.393, 1.767, 5.837], [1.393, 7.543, 5.837], [1.393, 13.319, 5.837], [1.393, 19.094, 5.837], [1.782, 4.508, 5.894], [1.782, 10.283, 5.894], [1.782, 16.059, 5.894], [1.782, 21.835, 5.894], [2.696, 0.258, 7.429], [2.696, 6.034, 7.429], [2.696, 11.81, 7.429], [2.696, 17.586, 7.429], [0.179, 3.242, 7.424], [0.179, 9.017, 7.424], [0.179, 14.793, 7.424], [0.179, 20.569, 7.424], [3.546, 2.675, 7.278], [3.546, 8.45, 7.278], [3.546, 14.226, 7.278], [3.546, 20.002, 7.278], [4.959, 5.476, 7.501], [4.959, 11.252, 7.501], [4.959, 17.028, 7.501], [4.959, 22.804, 7.501], [1.659, 4.567, 9.017], [1.659, 10.343, 9.017], [1.659, 16.119, 9.017], [1.659, 21.894, 9.017], [1.191, 1.709, 8.992], [1.191, 7.485, 8.992], [1.191, 13.261, 8.992], [1.191, 19.037, 8.992], [2.867, 2.889, 9.463], [2.867, 8.665, 9.463], [2.867, 14.441, 9.463], [2.867, 20.216, 9.463], [5.61, 0.015, 9.402], [5.61, 5.791, 9.402], [5.61, 11.566, 9.402], [5.61, 17.342, 9.402], [3.99, 1.208, 9.883], [3.99, 6.984, 9.883], [3.99, 12.759, 9.883], [3.99, 18.535, 9.883], [4.49, 4.072, 9.923], [4.49, 9.847, 9.923], [4.49, 15.623, 9.923], [4.49, 21.399, 9.923], [2.88, 5.53, 11.47], [2.88, 11.305, 11.47], [2.88, 17.081, 11.47], [2.88, 22.857, 11.47], [5.61, 2.636, 11.471], [5.61, 8.411, 11.471], [5.61, 14.187, 11.471], [5.61, 19.963, 11.471], [2.289, 3.058, 11.447], [2.289, 8.834, 11.447], [2.289, 14.61, 11.447], [2.289, 20.385, 11.447], [0.55, 0.185, 11.461], [0.55, 5.961, 11.461], [0.55, 11.737, 11.461], [0.55, 17.512, 11.461], [4.507, 4.068, 13.063], [4.507, 9.844, 13.063], [4.507, 15.619, 13.063], [4.507, 21.395, 13.063], [3.99, 1.18, 13.063], [3.99, 6.956, 13.063], [3.99, 12.732, 13.063], [3.99, 18.507, 13.063], [0.0, 0.0, 13.481], [0.0, 5.776, 13.481], [0.0, 11.552, 13.481], [0.0, 17.327, 13.481], [2.832, 2.888, 13.481], [2.832, 8.664, 13.481], [2.832, 14.439, 13.481], [2.832, 20.215, 13.481], [1.156, 1.71, 13.9], [1.158, 7.485, 13.902], [1.158, 13.261, 13.897], [1.157, 19.037, 13.9], [1.677, 4.598, 13.889], [1.674, 10.372, 13.882], [1.677, 16.148, 13.89], [1.674, 21.924, 13.886], [2.775, 0.245, 15.488], [2.784, 6.031, 15.488], [2.779, 11.797, 15.479], [2.784, 17.584, 15.488], [0.041, 3.131, 15.487], [0.047, 8.907, 15.486], [0.046, 14.686, 15.485], [0.042, 20.459, 15.487], [3.374, 2.698, 15.508], [3.376, 8.486, 15.505], [3.381, 14.248, 15.508], [3.373, 20.037, 15.504], [5.131, 5.605, 15.515], [5.119, 11.381, 15.511], [5.132, 17.156, 15.515], [5.117, 22.932, 15.513], [1.677, 4.598, 17.072], [1.652, 10.355, 17.034], [1.681, 16.149, 17.078], [1.646, 21.911, 17.052], [1.145, 1.69, 17.092], [1.16, 7.465, 17.103], [1.158, 13.243, 17.076], [1.159, 19.012, 17.093], [2.78, 2.865, 17.561], [2.782, 8.667, 17.558], [2.789, 14.416, 17.559], [2.776, 20.214, 17.56], [0.023, 23.096, 17.509], [0.038, 5.768, 17.503], [0.043, 11.55, 17.499], [0.039, 17.322, 17.505], [4.007, 1.176, 17.969], [4.027, 6.964, 17.929], [4.025, 12.732, 17.985], [4.026, 18.514, 17.929], [4.496, 4.085, 17.921], [4.48, 9.883, 17.945], [4.501, 15.634, 17.921], [4.471, 21.428, 17.937], [2.989, 5.455, 19.483], [3.039, 11.224, 19.571], [2.988, 17.013, 19.483], [2.986, 22.78, 19.559], [5.534, 2.616, 19.508], [5.544, 8.396, 19.494], [5.547, 14.179, 19.511], [5.529, 19.961, 19.5], [2.153, 3.136, 19.516], [2.164, 8.956, 19.516], [2.161, 14.679, 19.516], [2.151, 20.478, 19.514], [0.666, 0.178, 19.639], [0.707, 5.981, 19.674], [0.708, 11.745, 19.597], [0.703, 17.525, 19.676], [4.58, 4.153, 21.012], [4.606, 9.905, 21.086], [4.562, 15.709, 20.999], [4.55, 21.457, 21.075], [4.224, 1.141, 21.159], [4.213, 6.92, 21.005], [4.312, 12.68, 21.24], [4.219, 18.475, 21.015], [5.586, 22.976, 21.478], [5.538, 5.687, 21.489], [5.698, 11.405, 21.429], [5.536, 17.227, 21.49], [2.76, 26.024, 22.209], [8.813, 23.128, 24.253], [3.668, 34.782, 23.939], [8.431, 31.567, 22.25], [2.755, 43.105, 22.246], [8.404, 37.574, 22.185], [8.258, 26.995, 26.872], [5.67, 22.932, 27.387], [7.672, 34.437, 27.428], [5.629, 30.58, 25.885], [8.304, 42.12, 26.839], [5.703, 38.565, 25.946], [5.357, 26.52, 30.712], [8.189, 22.669, 30.712], [5.357, 34.221, 30.712], [8.189, 30.37, 30.712], [5.357, 41.922, 30.712], [8.189, 38.071, 30.712], [8.189, 26.52, 34.46], [5.357, 22.669, 34.46], [8.189, 34.221, 34.46], [5.357, 30.37, 34.46], [8.189, 41.922, 34.46], [5.357, 38.071, 34.46]]}, "notes_on_the_results": {"warnings": ["The first layer's atoms have moved sideways against one another by 1.5 Å in rms, so that layer has turned or rearranged under the rest of the film, and the results are for that structure.", "The film wasn't laid on the reconstruction whose surface energy is given, but on a costlier one. On the lower one its height, its structure and any barrier could differ a good deal.", "To fit the cell, the film's area is enlarged by over 5%. The metal's surface energy is that strained film's. The comparison with measurements used unstrained ones, so it doesn't test this one."], "why_null": "Values of work_of_adhesion_J_per_m2, work_to_part_J_per_m2, work_to_part_before_sides_relax_J_per_m2, work_to_part_by_PET_MAD_J_per_m2, given_back_as_sides_relax_J_per_m2, contact_angle_degrees, electron_barrier_with_HSE06_edges_eV, barrier_range_over_the_middle_atoms_eV, first_layer_above_highest_ceramic_atom_angstrom and first_layer_to_nearest_ceramic_atom that aren't known to be sound are left out."}, "run_times": ["search of a film's placings with PET-MAD (184 atoms): 306 s on 16 vCPUs (AMD EPYC).", "r²SCAN+rVV10 relaxation of a slab, 6 runs (24 to 184 atoms): 33 to 835 s each on 16 vCPUs (AMD EPYC).", "r²SCAN+rVV10 levels of a slab (184 atoms): 198 s on 16 vCPUs (AMD EPYC).", "r²SCAN+rVV10 relaxation of a metal's crystal and slab, 2 runs (8 atoms): 7 to 14 s each on 16 vCPUs (AMD EPYC)."]}